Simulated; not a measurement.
{"formula": "Rh2TaSn", "space_group": "I4/mmm", "property": "relaxed structure and formation energy", "method": {"name": "r²SCAN", "program": "dft", "known_error": "On alloys and other crystals with few anions or none in our tests, it missed measured formation enthalpies by 0.05 eV per atom and volumes by 1.5% on average. Its competing phases and elements may have used any of our builds. Put on one zero, their energies agreed within 0.13 meV per atom in nine of ten, but about one magnetic run in fifty ended in another state."}, "notes": ["A learned potential took the relaxation's first steps, and DFT finished it. No distortion of lower symmetry was looked for, except any that an order of spins or orbitals brings, so the crystal may be unstable against one.", "The values with spin–orbit coupling rest on a further run, with no atom moved and the spins started along c. All the others leave it out.", "The hull is built from a list of measured and predicted phases of these elements, in the same method. Most of those were relaxed by a learned potential and then loosely by DFT, which in a few left the potential's cell as it was.", "In our tests the cohesive energies of 22 transition metals missed by 0.4 eV per atom on average, and a compound carries its elements' errors in proportion.", "The states at the Fermi level are averaged over about 0.1 eV.", "r²SCAN puts grey tin, the reference for Sn, about 0.1 eV per atom too far below white tin, the metal (against the real difference in Mehl et al., arXiv:2010.07168). So a metal's formation energy can be about 0.1 eV too high for each Sn atom, as our fit to measured intermetallics also finds, with a wide scatter. That changes its energy above the hull only where elemental Sn is a competing phase."], "caution": "Some of these results are doubtful; see the notes after them.", "structure": {"cell": {"a": 4.117, "c": 7.584}, "sites": [["Rh", "4d", 0, 0.5, 0.25], ["Ta", "2a", 0, 0, 0], ["Sn", "2b", 0, 0, 0.5]], "relaxed_in": "r²SCAN", "before_relaxation": {"source": "a calculated one from the Alexandria database", "space_group": "I4/mmm", "cell": {"a": 4.148, "c": 7.646}, "sites": [["Rh", "4d", 0, 0.5, 0.25], ["Ta", "2a", 0, 0, 0], ["Sn", "2b", 0, 0, 0.5]]}}, "values": {"formation_energy_eV_per_atom": -0.48, "energy_above_hull_meV_per_atom": 80, "cohesive_energy_eV_per_atom": 6.0, "band_gap_eV": 0.0, "states_at_fermi_level_per_eV_per_atom": 0.66, "unenhanced_sommerfeld_coefficient_mJ_per_K2_per_mol_of_atoms": 1.56, "density_g_per_cm3": 13.06, "volume_Å3_per_atom": 16.07, "magnetic_order": "ferromagnetic", "kind_of_order_is_decided_in_this_method": false, "net_moment_μB_per_formula_unit": 0.46, "formation_energy_with_spin_orbit_eV_per_atom": -0.477, "band_gap_with_spin_orbit_eV": 0.0, "states_at_fermi_level_with_spin_orbit_per_eV_per_atom": 0.69, "dimensions_of_bonding": 3, "is_polar": false, "nearest_neighbours_Å": {"Rh–Sn": 2.8, "Rh–Ta": 2.8}, "neighbours": {"Rh": "4 Ta at 2.80 Å, 4 Sn at 2.80 Å and 4 Rh at 2.91 Å [cuboctahedron]", "Ta": "8 Rh at 2.80 Å and 4 Sn at 2.91 Å [cuboctahedron]", "Sn": "8 Rh at 2.80 Å and 4 Ta at 2.91 Å [cuboctahedron]"}, "lowest_mixture_of_other_formulas": [{"formula": "TaRhSn", "space_group": "F-43m", "share_of_atoms": 0.5, "formation_energy_eV_per_atom": -0.524, "structure_is_from": "the Materials Project"}, {"formula": "TaRh3", "space_group": "Pm-3m", "share_of_atoms": 0.333, "formation_energy_eV_per_atom": -0.649, "structure_is_from": "the Materials Project"}, {"formula": "RhSn", "space_group": "Pnma", "share_of_atoms": 0.167, "formation_energy_eV_per_atom": -0.488, "structure_is_by_analogy": true}], "energy_above_that_mixture_meV_per_atom": 80}, "notes_on_the_results": {"notes": ["The formation energy is relative to fcc Rh, bcc Ta and grey Sn.", "The RhSn in the mixture lies 27 meV per atom below a measured form, which is in space group P2_13 (COD 1538742).", "Learned potentials relaxed some other structures of this formula and put them higher, and DFT didn't calculate them. The nearest is in space group Fm-3m, and is estimated to lie about 90 meV per atom higher.", "The relaxed crystal is itself among the listed phases, one built by analogy.", "The magnetic order is undecided, since the lowest states are too close to rank with confidence. DFT often gives a metal weak moments that the real one lacks, so this one's may not be real."]}, "run_times": {"relaxation_and_ground_state": ["The learned potential PET-MAD, first guess at the structure, which DFT may not use (4 atoms): 15 s on 4 vCPUs (Intel Xeon).", "r²SCAN single point, 10 runs: from 6 s (4 atoms, 128 k-points, spin-polarised) to 31 s (8 atoms, 400 k-points, spin-polarised, light settings) on 4 vCPUs, summing to 2.6 min.", "r²SCAN single point, 2 runs (8 atoms, 500 k-points, spin-polarised, light settings): 10 to 15 s each on 16 vCPUs.", "r²SCAN relaxation (4 atoms, 600 k-points, spin-polarised, 5 steps): 16 s on 4 vCPUs (AMD EPYC).", "r²SCAN relaxation, 2 runs (4 atoms, 3,456 k-points): 9 s (6 steps) and 15 s (spin-polarised, 5 steps) on 16 vCPUs (AMD EPYC).", "r²SCAN single point with band energies (4 atoms, 3,456 k-points, bands at 301 k-points, spin-polarised): 12 s on 16 vCPUs (AMD EPYC).", "r²SCAN single point with density of states (4 atoms, 14×14×14 k-mesh, spin-polarised): 12 s on 16 vCPUs (Intel Xeon).", "r²SCAN+SOC single point with density of states (4 atoms, 14×14×14 k-mesh): 26 s on 16 vCPUs (Intel Xeon).", "Together these used 39 vCPU-minutes."]}}